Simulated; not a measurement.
{"fragment": "MoO(PhMe)", "formula": "MoC7H8O", "abbreviations": {"PhMe": "toluene, C7H8"}, "face": "Mo(110)", "about": "Part of a network of reactions for the thermal atomic layer deposition of Mo on itself. The slab was cut from the crystal at rev-vdW-DF2's lattice (a = 3.149 Å), and is 6.7 Å thick, with its lowest 50% of atoms held. In rev-vdW-DF2's tests of this slab with Cl, CO and an adatom, a finer k-mesh than the energies' moved an energy of adsorption by up to 0.03 eV (1.5%), a wider cell (where the site was the same) by 0.02 eV (0.8%), and more held layers by 0.02 eV (0.9%), where the percentages are of those energies' mean size. ", "method": "Plane-wave PAW DFT. rev-vdW-DF2 made the structures and vibrations, from starts that learned potentials proposed, and r²SCAN+rVV10, optB88-vdW and RPBE are single points on those structures. optB88-vdW is close kin to rev-vdW-DF2, so their agreement shows little, and RPBE has no dispersion, so it binds large fragments too weakly. A star marks what is adsorbed. Each fragment is alone in its cell on a clean face, where a film that grows is crowded and rough. Energies are electronic, with no zero-point energy unless they say so. The slab is Mo64, with its lowest 32 atoms held, in a cell of 1.12 nm² by 25 Å, with a dipole correction. Its k-mesh is 2×2 shifted for structures and 3×3 for energies, which are extrapolated from a Gaussian smearing of 0.2 eV. Each energy had a search for lower electronic states. rev-vdW-DF2's also tested for a magnet, and the other methods have spin only where it found one. Free molecules and solids were relaxed in rev-vdW-DF2 too, in cells and meshes of their own, and each method has one cutoff for them and the slab. Atoms count as bonded within 1.22 times the sum of their covalent radii plus 0.1 Å, and hollows of different stacking aren't told apart. Wavenumbers are with the slab held still, so by the reduced mass the stretch of a bond to one of its atoms is too low, by up to about half where that atom is much the lighter.", "search": "The learned potential PET-MAD relaxed 112 starts, which were made by docking it at random sites. It then tried 96 changes to the lowest. Another learned potential relaxed 144 more starts. DFT relaxed 6 of the proposed structures. Its state came from none of those searches' starts, but from a second search or a saddle's descent.", "known_errors": ["Against 9 binding energies of H, O and small molecules on Ru, Rh and Ir, derived from measurements, the mean absolute error was 0.33 eV (29% of the mean size) in rev-vdW-DF2, 0.49 (43%) in r²SCAN+rVV10, 0.33 (29%) in optB88-vdW and 0.29 (25%) in RPBE. In rev-vdW-DF2, all of them were too strong. RPBE's error is mostly that of NH₃ and two alkanes, which it binds too weakly or not at all. In rev-vdW-DF2, 7 differences between them of over 0.2 eV (0.61 on average) were 25% off, and 100% had the right sign. So rev-vdW-DF2 missed our pass mark (0.2 eV and 25%, with differences under 50% off and 85% right in sign). Trends between faces are barely tested. No measured case had a halogen, a precursor or a large ligand, or was on Mo or a compound.", "In all 26 whole reactions that were checked against tabulated enthalpies (of metal halides, carbonyls and RuO₄), all four methods put the way from the gaseous precursor to the film too far uphill, by a mean 1.6 to 1.9 eV a molecule (47% to 57% of the mean size). Their spread doesn't show this error, and how it's shared among the steps is unknown.", "A random 75 early fragments were searched again, about three times as hard and from another seed. In rev-vdW-DF2 that found a state over 0.1 eV lower (3% of a mean formation energy) in 6 of them, by at most 0.8 eV. The larger ones among them had had about 50 to 65 starts on PET-MAD, where later ones have 112."], "first_starts_that_became_something_else_on_PET-MAD": {"MoO(cyclo[C(CH3)CHCCHCHCH])* + H*": 1, "Mo(cyclo[C(CH3)CHCHCHCHCHO])*": 1, "MoO([CH3][C]1[CH][CH][CH]2[CH][CH]12)*": 1, "Mo(CHCHC(CH3)CHO)(C2H2)*": 1, "others": 3}, "formation_energy_eV": {"reaction": "Mo(solid) + 7 CH4(g) + H2O(g) → MoO(PhMe)* + 11 H2(g)", "rev-vdW-DF2": 3.75, "r²SCAN+rVV10": 4.38, "optB88-vdW": 3.76, "RPBE": 6.83, "range": "3.08 eV, 66% of their mean size (0.63 eV without RPBE)", "signs": "agree"}, "in_rev-vdW-DF2": {"bonded": "Mo to 4 Mo; C to 1 Mo (×3); C to 2 Mo (×2); C to 3 Mo; O to 3 Mo", "bonds_to_the_slab_Å": {"Mo1–Mo(s)": [2.43, 2.46, 2.79, 3.0], "C6–Mo(s)": [2.21], "C7–Mo(s)": [2.5, 2.57], "C9–Mo(s)": [2.16], "C11–Mo(s)": [2.47, 2.62], "C13–Mo(s)": [2.2], "C15–Mo(s)": [2.45, 2.6, 2.63], "O17–Mo(s)": [2.1, 2.14, 2.27]}, "own_bonds_Å": {"C2–C6": 1.51, "C6–C7": 1.45, "Mo1–C9": 2.39, "C7–C9": 1.48, "Mo1–H10": 2.02, "C9–H10": 1.16, "C9–C11": 1.48, "C11–C13": 1.44, "C6–C15": 1.47, "C13–C15": 1.47, "Mo1–O17": 2.07}, "bader_charge_e": -1.95, "bader_charges_e": {"Mo1": 0.41, "C2": 0.03, "C6": -0.15, "C7": -0.2, "C9": -0.3, "C11": -0.2, "C13": -0.19, "C15": -0.27, "O17": -1.13}, "work_function_eV": {"clean": 4.84, "with_it": 3.87}, "d_band_centre_of_the_bonded_atoms_when_clean_eV": -0.21, "largest_move_of_a_slab_atom_Å": 0.17, "wavenumbers_cm-1": "73 115 116 152 168 194 216 230 241 261 281 318 355 375 456 468 505 535 545 613 677 713 828 844 852 864 893 945 989 995 1002 1055 1109 1153 1208 1224 1279 1300 1335 1347 1380 1411 1430 2336 2782 2876 2930 2969 2986 3004 3064", "poses_and_their_eV_above_it_on_the_structures_mesh": [["Mo to 4 Mo; C to 1 Mo (×3); C to 2 Mo (×2); C to 3 Mo; O to 3 Mo", 0.0], ["Mo to 4 Mo; C to 1 Mo (×3); C to 3 Mo; C to 2 Mo; O to 3 Mo", 0.18], ["Mo to 4 Mo; C to 1 Mo (×3); C to 2 Mo; C to 3 Mo; O to 3 Mo", 0.22], ["Mo to 4 Mo; C to 1 Mo (×3); C to 2 Mo (×2); O to 3 Mo", 0.4]], "structure_Å": "Mo1 0.00 0.00 1.89; C2 3.06 -4.76 3.17; H3 2.08 -5.25 3.11; H4 3.83 -5.48 2.86; H5 3.25 -4.49 4.22; C6 3.09 -3.52 2.30; C7 1.94 -2.65 2.25; H8 1.00 -3.07 2.62; C9 2.04 -1.17 2.31; H10 1.44 -0.66 3.15; C11 3.40 -0.60 2.18; H12 3.50 0.44 2.52; C13 4.57 -1.45 2.26; H14 5.46 -1.09 2.78; C15 4.38 -2.88 2.00; H16 5.27 -3.50 2.27; O17 -2.01 -0.16 1.43; Mo(s) -1.92 1.48 0.12; Mo(s) -0.87 -1.24 -0.01; Mo(s) 0.87 1.40 0.07; Mo(s) 1.84 -1.17 0.15; Mo(s) 2.73 -3.69 0.12; Mo(s) 4.60 -1.13 0.09; Mo(s) 5.52 -3.75 0.02; Mo(s) -3.59 -1.08 0.08"}, "notes_on_the_results": {"doubts": ["It has a ring that lies on the slab, and holds its Mo by only one carbon, so it's well on the way to splitting."]}, "run_times": ["a search for a fragment's poses with the learned potential PET-MAD (81 atoms): 932 s on 16 vCPUs (AMD EPYC).", "relaxations with a learned potential, and not DFT (81 atoms): 21 s on one shared H100.", "rev-vdW-DF2 relaxation of a slab, 7 runs (64 to 81 atoms): 29 to 377 s each on 16 vCPUs (AMD EPYC, Intel Xeon).", "rev-vdW-DF2 single point on a slab, with a search for lower electronic states, 3 runs (64 to 81 atoms): 20 to 377 s each on 16 vCPUs (AMD EPYC).", "r²SCAN+rVV10 single point on a slab, with a search for lower electronic states, 2 runs (64 to 81 atoms): 166 to 183 s each on 16 vCPUs (AMD EPYC).", "optB88-vdW single point on a slab, with a search for lower electronic states, 2 runs (64 to 81 atoms): 41 to 68 s each on 16 vCPUs (AMD EPYC).", "RPBE single point on a slab, with a search for lower electronic states, 2 runs (64 to 81 atoms): 45 to 113 s each on 16 vCPUs (AMD EPYC, Intel Xeon).", "rev-vdW-DF2 force constants of an adsorbate by finite differences in the DFT code, 3 runs (81 atoms): 656 to 1,305 s each on 16 vCPUs (AMD EPYC, Intel Xeon)."]}